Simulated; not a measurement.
{"formula": "CeMnPuO6", "space_group": "P4_2nm", "property": "magnetic ground state among collinear orders", "method": {"name": "r²SCAN+U (U = 1 eV on Ce and 1.7 eV on Mn)", "program": "dft", "known_error": "On oxides and halides with a U in our tests, it told rightly whether a magnet has a net moment or is an antiferromagnet in 158 of 184, missed measured ordered moments by 0.3 μB on average, and gave an order to 10 of 11 that really have none."}, "notes": ["The moments are spins alone, and a site's is that within a sphere whose radius is about 0.4 of its atom's shortest bond.", "A label such as O1 counts that element's sites, in the structure's order.", "The values with spin–orbit coupling rest on a further run, with no atom moved and the spins started along c. All the others leave it out. A small change in an actinide's spin doesn't show that the coupling matters little.", "A partly filled 5f shell has several states in r²SCAN, and a calculation can end in one that is up to 0.1 eV per atom above the lowest, with another gap and another ranking of the magnetic orders.", "The moments on plutonium are the spins alone, without the orbital moment, which opposes the spin and is usually as large or larger. The real moments on plutonium, and their order, may be quite different, or they may vanish.", "r²SCAN puts the filled 5f levels of plutonium too high and the empty ones too low, so the real gap may be much wider than r²SCAN's, as it was by 1.5 to 2 eV in our tests of three dioxides."], "caution": "Some of these results are doubtful; see the notes after them.", "values": {"magnetic_order": "ferromagnetic", "kind_of_order_is_decided_in_this_method": false, "net_moment_μB_per_formula_unit": 7.0, "magnetisation_T": 0.65, "site_moments_μB": {"Ce": 0.08, "Mn": 3.39, "Pu": 2.77, "O1": -0.09, "O2": [-0.04, -0.07], "O3": -0.04}, "with_spin_orbit": {"sizes_of_spin_moments_μB": {"Mn": 3.39, "Pu": 2.55}, "net_spin_moment_μB_per_formula_unit": 6.84}, "without_it_on_the_same_k_points": {"sizes_of_spin_moments_μB": {"Mn": 3.39, "Pu": 2.77}, "net_spin_moment_μB_per_formula_unit": 7.0}, "list_of_orders_from_another_structure_or_filling": [{"order": "spins opposed in none of the Mn–Pu pairs at 3.20 Å, half at 3.96 Å and none at 6.52 Å", "energy_meV_per_magnetic_atom": -12.0}, {"order": "spins opposed in none of the Mn–Pu pairs at 3.20 Å, half at 3.96 Å and all at 6.52 Å", "energy_meV_per_magnetic_atom": -11.0}, {"order": "parallel spins", "energy_meV_per_magnetic_atom": 0}, {"order": "spins opposed in all of the Mn–Pu pairs at 3.20 Å, half at 3.96 Å and none at 6.52 Å", "energy_meV_per_magnetic_atom": 3.8}, {"order": "Mn opposed to Pu (spins opposed in all of the Mn–Pu pairs at 3.20 Å, all at 3.96 Å and all at 6.52 Å)", "energy_meV_per_magnetic_atom": 57}]}, "structure": {"cell": {"a": 5.06, "c": 9.78}, "sites": [["Ce", "2a", 0, 0, 0], ["Mn", "2a", 0, 0, 0.327], ["Pu", "2a", 0, 0, 0.6568], ["O", "4c", 0.1768, 0.1768, 0.481], ["O", "4c", 0.1875, 0.1875, 0.8147], ["O", "4c", 0.1847, 0.1847, 0.1777]], "relaxed_in": "r²SCAN+U (U = 1 eV on Ce and 1.7 eV on Mn)", "starting_structure": "a calculated one from the Alexandria database"}, "ground_state": {"method": "r²SCAN+U", "program": "dft", "energy_above_hull_meV_per_atom": 192}, "notes_on_the_results": {"notes": ["Opposed spins lay about as low or lower in the rougher runs, and that order may not have been relaxed in the structure by which parallel spins then gained, so the kind of order isn't decided.", "By their coarse meshes of k-points, the list's energies can be several meV off.", "The runs in the list of orders had another structure, spin state or filling of the orbitals than the ground state, so their energies don't measure the coupling of its spins.", "This is the lowest state found from 12 collinear starts. The list's distances and energies, per Mn or Pu atom, are from rougher runs with fewer k-points, on the structure to which parallel spins first relaxed. With the two compared states relaxed and with the full k-points, the best other state lies 6.5 meV per Mn or Pu atom higher. The gap depends on the magnetic order: on the k-points of the final runs in r²SCAN+U, an order with opposed spins at +6.5 meV per Mn or Pu atom has a gap about 0.3 eV wider than the given order's. The list leaves out further states, from +4.7 up.", "Parallel spins gain 26 meV per Mn or Pu atom by a distortion that changes the crystal's symmetry, to which an opposed order led, and the comparison allows for that. Much of that gain may come from another filling of the f orbitals, and not from the atoms' moves.", "A distortion to a lower symmetry strains the crystal by up to 0.4% and shifts atoms by up to 0.02 Å, which is averaged out in the structure that is given. Before that averaging, Mn has 6 O at 1.95 to 2.26 Å; Pu has 6 O at 2.03 to 2.27 Å.", "The electrons with a U may settle in several states, and this is the lowest that a search found in this cell."]}}